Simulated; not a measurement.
{"formula": "Hf6ZnBi2", "space_group": "P-62m", "property": "orbital make-up of the electronic states", "method": {"name": "r²SCAN, with Löwdin's projections of the states", "program": "our DFT code", "known_error": "In our tests on 61 crystals, our DFT code and VASP agreed within 0.05 eV on a centre and 1 point on a share nine times in ten, but another choice of orbitals often changes a share by 10 to 60% of itself, and typically moves a centre by 0.1 eV, or by 0.3 for an early metal's d and 0.7 for a metal's p."}, "notes": ["Our DFT code projects the states on free atoms' orbitals, made orthogonal by Löwdin's method, and our own script averages over energy, so counts and shares are approximate.", "A shell's centre is the mean energy of the middle 80% of its filled states, over all its element's atoms, and its marks are the means around their 10% and 90% points. Its count includes its share of the bonds, so a formally empty shell has one too.", "In our tests against measurement (in arXiv:1505.05245 and arXiv:2007.11150), r²SCAN put the d states of Zn and Cd 1.6 to 3.2 eV too high.", "Energies are from the Fermi level, and states are counted down to −17 eV. A shell may have gaps between its marks, so its centre is a mean and needn't be a level. Weight in a distant band can pull a mark far out, and the centre too.", "Densities of states are of both spins, and are converged to about 5%, except beside narrow peaks and in dips. Those at the Fermi level are averaged over about 0.1 eV, so beside a steep edge they take in its tail.", "The rest of the states lies in shells that aren't named, such as most elements' outer s, or in no orbital, as between the atoms. Most metals' empty p shells aren't projected on, so their neighbours' counts and shares take in part of that weight.", "These states are calculated without spin–orbit coupling, which would split Bi 6p and Hf 5d."], "structure": {"cell": {"a": 7.668, "c": 3.861}, "sites": [["Hf", "3f", 0.3924, 0, 0], ["Hf", "3g", 0.763, 0, 0.5], ["Zn", "1a", 0, 0, 0], ["Bi", "2d", "1/3", "2/3", 0.5]], "relaxed_in": "r²SCAN", "starting_structure": "a calculated one from the Open Quantum Materials Database"}, "values": {"filled_shells": {"Hf 5d": {"electrons_per_atom": 3.2, "centre_eV": -1.76, "lower_mark_eV": -5.3, "upper_mark_eV": -0.4}, "Zn 3d": {"electrons_per_atom": 9.9, "centre_eV": -7.4, "lower_mark_eV": -7.5, "upper_mark_eV": -7.3}, "Bi 6s": {"electrons_per_atom": 1.5, "centre_eV": -12.1, "lower_mark_eV": -12.7, "upper_mark_eV": -9.6}, "Bi 6p": {"electrons_per_atom": 3.6, "centre_eV": -3.85, "lower_mark_eV": -5.6, "upper_mark_eV": -1.8}}, "states_at_the_fermi_level_per_eV_per_atom": 0.4, "mean_states_per_eV_per_atom_in_ranges_from_the_fermi_level": {"−1.5 to 0 eV": 0.93, "−0.3 to 0 eV": 0.47, "0 to 0.3 eV": 0.39, "0 to 1.5 eV": 0.67}, "shares_at_the_fermi_level_percent": {"Hf 5d": 91, "Bi 6p": 3, "Zn 3d": 1, "the rest": 5}, "states_at_the_fermi_level_per_eV_per_atom_of_its_element": {"Hf 5d": 0.55, "Zn 3d": 0.026, "Bi 6s": 0.004, "Bi 6p": 0.059}}, "ground_state": {"method": "r²SCAN", "program": "our DFT code", "energy_above_hull_meV_per_atom": 0, "magnetic_order": "none"}, "notes_on_the_results": {"notes": ["Within 1.5 eV of the Fermi level the density of states, per eV and atom and averaged over about 0.1 eV, is highest (1.72) at −0.90 eV. It stays above half of that from −1.33 to −0.63 eV. Within 1.5 eV of the Fermi level it is lowest (0.26) at +0.55 eV."]}, "run_times": {"this_property": ["Our DFT code, r²SCAN single point with density of states (9 atoms, 324 k-points, 1,700-point k-mesh for the density of states): 49 s on 16 vCPUs (Intel Xeon)."]}}